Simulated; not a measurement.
{"formula": "GdVO4", "space_group": "I4_1/amd", "property": "relaxed structure and ground state", "method": {"name": "vdW-DF2", "program": "VASP 6.6.1", "in_general": "The crystal is relaxed with density functional theory in VASP, a plane-wave PAW code, using vdW-DF2, a nonlocal van der Waals functional, with spin. DFT starts from a learned potential's guess (PET-MAD or PET-OMat) where that lies near the starting structure, and from the starting structure too where the guess goes far. A few collinear magnetic orders are tried wherever a moment survives, and the relaxation keeps the starting symmetry unless such an order lowers it. All this is at 0 K, for perfectly ordered crystals, without zero-point energy, spin–orbit coupling or a Hubbard U. VASP gives the energies, forces and stresses, and our own optimiser moves the atoms and the cell, with the stress corrected for the finite cutoff."}, "values": {"volume_Å3_per_atom": 14.67, "density_g_per_cm3": 5.14, "formation_energy_eV_per_atom": -3.359, "band_gap_eV": 2.77, "least_direct_gap_eV": 2.77, "magnetic_order": "antiferromagnetic", "net_spin_moment_μB_per_formula_unit": 0.0, "largest_atomic_spin_moment_μB": 6.84}, "structure": {"origin_choice": 2, "cell": {"a": 7.354, "c": 6.508}, "sites": [["Gd", "4a", 0, 0.75, 0.125], ["V", "4b", 0, 0.25, 0.375], ["O", "16h", 0, 0.0673, 0.2044]], "relaxed_in": "vdW-DF2", "starting_structure": "a measured one from the Crystallography Open Database", "before_relaxation": {"space_group": "I4_1/amd", "origin_choice": 2, "cell": {"a": 7.19, "c": 6.33}, "sites": [["Gd", "4a", 0, 0.75, 0.125], ["V", "4b", 0, 0.25, 0.375], ["O", "16h", 0, 0.06, 0.225]]}}, "measured": ["Measured at an unlisted temperature: a = 7.190 Å and c = 6.330 Å (Milligan and Vernon, Journal of Physical Chemistry 56, 145, 1952; COD 1527824). The relaxed volume is 7.6% larger. In the measured cell, the relaxed fractional coordinates put every atom within 0.15 Å of its measured place."], "notes_on_the_results": {"notes": ["Relaxed GdVO₄: space group I4_1/amd, 12 atoms in the primitive cell, 14.67 Å³ per atom, 5.14 g/cm³", "Neighbours: Gd has 8 O (4 at 2.39 and 4 at 2.53 Å) [distorted GdO₈ triangular dodecahedron]. V has 4 O at 1.74 Å [VO₄ tetrahedron, angles 101 to 114°]. O has 1 V at 1.74 Å and 2 Gd at 2.39 and 2.53 Å. The shortest Gd–V distance is 3.25 Å.", "DFT ends in this structure both from the starting structure and from a learned potential's guess.", "Formation energy: −3.359 eV per atom, from hcp Gd (space group P6_3/mmc, antiferromagnetic in vdW-DF2, unlike the real metal), bcc V (space group Im-3m) and O₂ molecules.", "Magnetism: antiferromagnetic, with no net moment. Spins are opposed in all of the Gd–Gd pairs at 4.02 Å. The spins form alternating (110) layers, 2.6 Å apart. The moments within atomic spheres, whose radii are about 0.4 of each atom's shortest bond and so grow with it, are Gd ±6.84 μB.", "This is the lowest state found from six collinear starts. On the structure relaxed from parallel spins, rougher runs with fewer k-points give the states these energies in meV per Gd, by the share of Gd–Gd pairs that are opposed: half at 4.02 Å, half at 6.11 Å and all at 6.13 Å, −3.3; 3/4 at 4.02 Å, 1/4 at 6.11 Å and half at 6.13 Å, −2.5; 1/4 at 4.02 Å, 3/4 at 6.11 Å and half at 6.13 Å, −1.8; this order (all at 4.02 Å, all at 6.11 Å and none at 6.13 Å), −1.6; parallel, 0. With the full k-points, and relaxed only where that promised a gain, this state lies 1.6 meV per Gd below parallel spins. Relaxing this order promised next to no gain, so its structure is the one to which the parallel start relaxed. The order that is lowest in the list ends 0.7 meV per Gd above this one. The list leaves out further states, from −1.1 up.", "Band gap (vdW-DF2): 2.77 eV, direct, at Γ."]}, "run_times": {"this_calculation": ["VASP, vdW-DF2 single point, 8 runs (12 atoms, spin-polarised): from 63 s (3×3×3 k-mesh, light settings) to 4.1 min (108 k-points) on 16 vCPUs, summing to 18 min.", "VASP, vdW-DF2 single point, 6 runs (24 atoms, spin-polarised): from 2.9 min (16 k-points, light settings) to 11 min (54 k-points) on 32 vCPUs, summing to 33 min.", "The learned potential PET-OMat, finite-difference Hessian to precondition DFT's relaxation, 2 runs (12 atoms): 8 s each on 4 vCPUs (AMD EPYC).", "VASP, vdW-DF2 relaxation, 2 runs (12 atoms, 3×3×3 k-mesh, spin-polarised): 4.0 min (4 steps) and 4.8 min (5 steps) on 16 vCPUs (Intel Xeon).", "VASP, vdW-DF2 single point with band energies (12 atoms, 108 k-points, bands at 64 k-points, spin-polarised): 8.1 min on 16 vCPUs (AMD EPYC).", "Together these used 27 vCPU-hours."]}}